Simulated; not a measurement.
{"formula": "ZnIn2O4", "space_group": "Pnma", "property": "phonon spectrum", "method": {"name": "harmonic phonons by finite displacements in r²SCAN", "program": "The DFT code for the forces and phonopy 4.13 for the interpolation, with our own scripts for the force constants and sums", "known_error": "In our tests of r²SCAN on insulators without moments, the highest optical frequency at Γ, without any longitudinal shift, was typically 1.3% from the measured one (91 crystals) and the entropy at 298 K 1.2% (62), with nine in ten within about 6 and 4%, but one soft polar mode was 30% too low."}, "notes": ["The force constants are from frozen waves at 8 distinct wavevectors, on a superlattice that is at least 6 Å across.", "The LO–TO splitting is from Born charges and ε∞ found by perturbation theory with r²SCAN.", "The optical frequencies at Γ are without the shift of the longitudinal modes.", "On a superlattice under 10 Å across the displacements may be off by 5% or more, since it has few of the long waves on which they rest.", "The sums over the modes are given whether or not the crystal survives to each temperature, and leave out anharmonicity and thermal expansion.", "An instability between the calculated wavevectors could be missed, as could a weak one to a uniform strain.", "The Debye temperature is that of a Debye spectrum with the same mean frequency, and can lie far from the usual one, which rests on the sound waves.", "The dispersion's lines are in the reciprocal axes of the conventional cell, and run from Γ up to the wave that doubles the primitive cell. A point with * is interpolated, which is least sure for the lowest branches, and can make a real mode imaginary. At ζ = 0 the longitudinal modes have their shift for that direction. On a superlattice under 10 Å across, a low mode with * can be off by half or more, as one was in our test of HfVGe.", "Wavevectors q are in the reciprocal axes of the conventional cell.", "The remaining notes are on the crystal's structure and ground state.", "The gap of an oxide of Zn, Cd, In or tetravalent Sn in r²SCAN is often half the real one."], "caution": "The crystal's structure or ground state is in some doubt; see the notes after the results.", "values": {"has_imaginary_modes": false, "highest_frequency_cm-1": 732, "optical_frequencies_at_gamma_cm-1": [46, 47, 69, 73, 77, 81, 90, 90, 91, 94, 95, 96, 97, 108, 109, 112, 117, 125, 128, 136, 143, 152, 168, 170, 179, 182, 197, 206, 210, 214, 222, 257, 269, 275, 282, 285, 291, 291, 294, 300, 313, 328, 333, 334, 336, 342, 344, 349, 359, 363, 372, 375, 379, 381, 384, 393, 410, 416, 417, 427, 429, 429, 430, 438, 482, 507, 507, 516, 531, 545, 550, 558, 618, 646, 647, 668, 671, 686, 686, 700, 707], "highest_longitudinal_frequency_at_gamma_cm-1": 732, "frequencies_at_zone_boundary_cm-1": {"q = (0, 0, 1/2)": [24, 24, 43, 43, 62, 62, 78, 78, 79, 79, 92, 92, 94, 94, 102, 102, 104, 104, 112, 112, 132, 132, 147, 147, 158, 158, 176, 176, 200, 200, 210, 210, 218, 218, 262, 262, 286, 286, 288, 288, 292, 292, 307, 307, 335, 335, 340, 340, 345, 345, 362, 362, 372, 372, 373, 373, 388, 388, 416, 416, 420, 420, 422, 422, 434, 434, 460, 460, 514, 514, 530, 530, 547, 547, 616, 616, 646, 646, 669, 669, 686, 686, 706, 706], "q = (1/2, 0, 1/2)": [35, 35, 52, 52, 59, 59, 61, 61, 78, 78, 89, 89, 95, 95, 111, 111, 115, 115, 128, 128, 128, 128, 133, 133, 153, 153, 163, 163, 191, 191, 200, 200, 243, 243, 257, 257, 281, 281, 286, 286, 296, 296, 303, 303, 334, 334, 337, 337, 348, 348, 359, 359, 377, 377, 378, 378, 388, 388, 408, 408, 426, 426, 427, 427, 432, 432, 456, 456, 519, 519, 525, 525, 560, 560, 598, 598, 655, 655, 665, 665, 685, 685, 715, 715], "q = (1/2, 0, 0)": [39, 39, 45, 45, 49, 49, 73, 73, 78, 78, 88, 88, 101, 101, 104, 104, 115, 115, 115, 115, 128, 128, 136, 136, 148, 148, 161, 161, 193, 193, 203, 203, 242, 242, 256, 256, 273, 273, 291, 291, 296, 296, 303, 303, 332, 332, 336, 336, 348, 348, 348, 348, 377, 377, 380, 380, 386, 386, 411, 411, 422, 422, 430, 430, 434, 434, 470, 470, 511, 511, 527, 527, 548, 548, 601, 601, 655, 655, 666, 666, 685, 685, 723, 723], "q = (0, 1/2, 0)": [78, 78, 80, 80, 86, 86, 110, 110, 117, 117, 131, 131, 132, 132, 142, 142, 146, 146, 147, 147, 153, 153, 158, 158, 184, 184, 186, 186, 199, 199, 218, 218, 241, 241, 256, 256, 271, 271, 282, 282, 312, 312, 313, 313, 335, 335, 361, 361, 378, 378, 385, 385, 409, 409, 418, 418, 429, 429, 431, 431, 456, 456, 474, 474, 490, 490, 492, 492, 516, 516, 520, 520, 537, 537, 561, 561, 624, 624, 632, 632, 666, 666, 672, 672], "q = (1/2, 1/2, 0)": [79, 79, 79, 79, 94, 94, 94, 94, 131, 131, 131, 131, 139, 139, 139, 139, 143, 143, 143, 143, 157, 157, 157, 157, 181, 181, 181, 181, 204, 204, 204, 204, 258, 258, 258, 258, 273, 273, 273, 273, 312, 312, 312, 312, 349, 349, 349, 349, 381, 381, 381, 381, 417, 417, 417, 417, 424, 424, 424, 424, 467, 467, 467, 467, 493, 493, 493, 493, 518, 518, 518, 518, 547, 547, 547, 547, 629, 629, 629, 629, 669, 669, 669, 669], "q = (1/2, 1/2, 1/2)": [83, 83, 83, 83, 105, 105, 105, 105, 122, 122, 122, 122, 137, 137, 137, 137, 141, 141, 141, 141, 159, 159, 159, 159, 180, 180, 180, 180, 203, 203, 203, 203, 260, 260, 260, 260, 272, 272, 272, 272, 317, 317, 317, 317, 345, 345, 345, 345, 381, 381, 381, 381, 418, 418, 418, 418, 429, 429, 429, 429, 461, 461, 461, 461, 491, 491, 491, 491, 524, 524, 524, 524, 545, 545, 545, 545, 629, 629, 629, 629, 669, 669, 669, 669], "q = (0, 1/2, 1/2)": [86, 86, 87, 87, 97, 97, 107, 107, 120, 120, 122, 122, 133, 133, 136, 136, 145, 145, 146, 146, 155, 155, 157, 157, 177, 177, 185, 185, 205, 205, 219, 219, 242, 242, 251, 251, 277, 277, 280, 280, 307, 307, 324, 324, 338, 338, 356, 356, 375, 375, 386, 386, 411, 411, 425, 425, 428, 428, 433, 433, 454, 454, 461, 461, 489, 489, 494, 494, 523, 523, 525, 525, 532, 532, 560, 560, 624, 624, 632, 632, 666, 666, 672, 672]}, "dispersion_cm-1": {"(ζ, 0, 0)": {"ζ = 0": [0, 0, 0, 46, 47, 69, 73, 77, 81, 90, 90, 91, 94, 95, 96, 97, 109, 109, 112, 117, 125, 128, 136, 143, 152, 168, 173, 181, 182, 197, 206, 210, 214, 224, 257, 269, 275, 283, 285, 291, 291, 294, 300, 313, 328, 333, 334, 336, 342, 344, 349, 359, 372, 375, 379, 381, 384, 393, 410, 416, 417, 427, 427, 429, 430, 438, 462, 482, 507, 514, 516, 531, 545, 558, 584, 618, 647, 657, 668, 671, 686, 686, 707, 732], "ζ = 1/4*": [20, 24, 46, 46, 48, 62, 67, 74, 79, 83, 85, 86, 91, 97, 99, 106, 107, 114, 117, 126, 127, 133, 134, 140, 150, 157, 158, 172, 187, 196, 205, 207, 228, 235, 256, 264, 272, 280, 288, 292, 292, 296, 299, 310, 331, 332, 333, 336, 344, 344, 350, 356, 374, 374, 381, 382, 385, 387, 409, 418, 419, 422, 425, 431, 435, 436, 463, 478, 508, 515, 520, 529, 545, 555, 589, 613, 650, 657, 667, 669, 685, 686, 713, 730], "ζ = 1/2": [39, 39, 45, 45, 49, 49, 73, 73, 78, 78, 88, 88, 101, 101, 104, 104, 115, 115, 115, 115, 128, 128, 136, 136, 148, 148, 161, 161, 193, 193, 203, 203, 242, 242, 256, 256, 273, 273, 291, 291, 296, 296, 303, 303, 332, 332, 336, 336, 348, 348, 348, 348, 377, 377, 380, 380, 386, 386, 411, 411, 422, 422, 430, 430, 434, 434, 470, 470, 511, 511, 527, 527, 548, 548, 601, 601, 655, 655, 666, 666, 685, 685, 723, 723]}, "(0, ζ, 0)": {"ζ = 0": [0, 0, 0, 46, 47, 69, 73, 77, 81, 90, 90, 93, 94, 95, 96, 97, 108, 109, 112, 117, 125, 128, 136, 143, 152, 168, 170, 179, 182, 197, 206, 210, 214, 222, 257, 269, 275, 282, 285, 291, 294, 294, 300, 313, 328, 333, 336, 342, 344, 344, 349, 359, 363, 372, 379, 381, 384, 393, 410, 415, 416, 427, 429, 429, 430, 438, 482, 507, 507, 516, 531, 544, 545, 550, 558, 618, 646, 647, 668, 671, 686, 686, 700, 707], "ζ = 1/4*": [33, 61, 65, 75, 86, 89, 92, 95, 99, 101, 102, 107, 109, 120, 128, 129, 137, 139, 140, 143, 154, 155, 160, 164, 168, 184, 186, 190, 199, 207, 211, 215, 225, 228, 237, 243, 263, 266, 268, 269, 304, 315, 318, 331, 339, 345, 356, 361, 365, 369, 376, 377, 387, 388, 389, 396, 397, 403, 415, 419, 443, 445, 449, 451, 464, 472, 497, 499, 508, 511, 523, 527, 541, 541, 548, 589, 633, 636, 642, 652, 674, 678, 682, 684], "ζ = 1/2": [78, 78, 80, 80, 86, 86, 110, 110, 117, 117, 131, 131, 132, 132, 142, 142, 146, 146, 147, 147, 153, 153, 158, 158, 184, 184, 186, 186, 199, 199, 218, 218, 241, 241, 256, 256, 271, 271, 282, 282, 312, 312, 313, 313, 335, 335, 361, 361, 378, 378, 385, 385, 409, 409, 418, 418, 429, 429, 431, 431, 456, 456, 474, 474, 490, 490, 492, 492, 516, 516, 520, 520, 537, 537, 561, 561, 624, 624, 632, 632, 666, 666, 672, 672]}, "(0, 0, ζ)": {"ζ = 0": [0, 0, 0, 46, 47, 69, 73, 77, 81, 90, 91, 93, 94, 95, 96, 97, 108, 109, 112, 125, 128, 134, 136, 143, 168, 170, 170, 179, 182, 198, 206, 214, 222, 223, 257, 269, 282, 285, 285, 291, 291, 294, 300, 313, 333, 334, 336, 342, 344, 349, 359, 361, 363, 372, 375, 381, 384, 393, 408, 410, 416, 417, 427, 429, 430, 438, 451, 482, 507, 507, 531, 533, 545, 550, 614, 618, 646, 647, 668, 671, 686, 686, 700, 712], "ζ = 1/4*": [12, 23, 35, 36, 55, 67, 72, 77, 81, 88, 91, 92, 92, 98, 99, 100, 103, 110, 111, 118, 130, 135, 140, 145, 162, 167, 173, 175, 194, 198, 206, 214, 220, 221, 258, 267, 284, 286, 286, 290, 291, 293, 302, 311, 334, 335, 337, 343, 343, 348, 360, 363, 365, 371, 374, 380, 384, 392, 412, 414, 416, 416, 427, 428, 429, 437, 452, 474, 510, 512, 530, 533, 545, 549, 614, 618, 646, 647, 668, 671, 686, 686, 702, 710], "ζ = 1/2": [24, 24, 43, 43, 62, 62, 78, 78, 79, 79, 92, 92, 94, 94, 102, 102, 104, 104, 112, 112, 132, 132, 147, 147, 158, 158, 176, 176, 200, 200, 210, 210, 218, 218, 262, 262, 286, 286, 288, 288, 292, 292, 307, 307, 335, 335, 340, 340, 345, 345, 362, 362, 372, 372, 373, 373, 388, 388, 416, 416, 420, 420, 422, 422, 434, 434, 460, 460, 514, 514, 530, 530, 547, 547, 616, 616, 646, 646, 669, 669, 686, 686, 706, 706]}}, "density_of_states": {"bin_width_cm-1": 40, "percent_of_modes": [1, 5, 12, 11, 8, 5, 7, 5, 7, 8, 7, 5, 5, 5, 1, 3, 5, 2, 0]}, "mean_frequency_cm-1": 320, "mean_frequency_by_element_cm-1": {"Zn": 185, "In": 171, "O": 427}, "debye_temperature_of_the_mean_frequency_K": 613, "widest_gap_cm-1": 0, "zero_point_energy_meV_per_atom": 59.4, "vibrational_free_energy_meV_per_atom": {"50 K": 59, "100 K": 57, "200 K": 46, "298 K": 27, "600 K": -68, "1000 K": -251}, "vibrational_entropy_J_per_K_mol_atoms": {"50 K": 1.8, "100 K": 6.2, "200 K": 14.9, "298 K": 22.2, "600 K": 37.5, "1000 K": 49.8}, "isochoric_heat_capacity_J_per_K_mol_atoms": {"50 K": 3.8, "100 K": 9.0, "200 K": 16.3, "298 K": 19.9, "600 K": 23.4, "1000 K": 24.4}, "isochoric_specific_heat_at_298_K_J_per_g_K": 0.389, "mean_on_site_force_constant_N_per_m": {"Zn": 211, "In": 257, "O": 193}, "rms_displacement_along_one_axis_at_298_K_Å": {"Zn": 0.099, "In": 0.075, "O": 0.088}, "rms_displacement_along_one_axis_at_0_K_Å": {"Zn": 0.045, "In": 0.034, "O": 0.056}, "rms_displacement_by_axis_at_298_K_Å": {"Zn": {"a": 0.076, "b": 0.122, "c": 0.094}, "In": {"a": 0.072, "b": 0.069, "c": 0.082}, "O": {"a": 0.08, "b": 0.086, "c": 0.095}}}, "structure": {"cell": {"a": 10.41, "b": 3.284, "c": 10.536}, "sites": [["Zn", "4c", 0.1307, 0.25, 0.0833], ["In", "4c", 0.1115, 0.25, 0.4178], ["In", "4c", 0.139, 0.25, 0.7852], ["O", "4c", 0.0244, 0.25, 0.6132], ["O", "4c", 0.2261, 0.25, 0.2425], ["O", "4c", 0.261, 0.25, 0.9615], ["O", "4c", 0.4591, 0.25, 0.3746]], "relaxed_in": "r²SCAN", "starting_structure": "a calculated one from the Alexandria database"}, "ground_state": {"method": "r²SCAN", "program": "dft", "energy_above_hull_meV_per_atom": 73, "magnetic_order": "none"}, "notes_on_the_results": {"notes": ["The zone's boundary is listed only where a wave doubles the cell. The softest mode there has 63% of its kinetic energy on In, 19% on Zn and 17% on O, and moves the atoms mostly along b.", "The spectrum has no gap wider than 6 cm⁻¹.", "The remaining notes are on the crystal's structure and ground state.", "Another structure of this formula, one from the Materials Project in space group Fd-3m, lies 40 meV per atom below the crystal."]}, "run_times": {"this_property": ["r²SCAN single point, 115 runs: from 13 s (28 atoms, 96 k-points) to 97 s (56 atoms, 48 k-points) on 16 vCPUs, summing to 77 min.", "r²SCAN DFPT permittivity and Born charges with their ground state (28 atoms, 90 k-points, further k-points of its own for the field's response): 1.8 min on 16 vCPUs (AMD EPYC).", "phonopy, phonon spectrum and thermal properties from given force constants (28 atoms): 6 s on 4 vCPUs (AMD EPYC).", "phonopy, phonon density of states from given force constants (28 atoms): 3 s on 4 vCPUs (AMD EPYC).", "phonopy, phonon dispersion from given force constants (28 atoms): 2 s on 4 vCPUs (AMD EPYC).", "Together these used 21 vCPU-hours."]}}